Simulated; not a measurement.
{"formula": "MgPd2Al9", "space_group": "I4_1/amd", "property": "electric field gradients and quadrupole couplings", "method": {"name": "r²SCAN", "program": "our DFT code", "known_error": "In our tests on 74 crystals, 83 quadrupole couplings of various elements lay typically 10% from the measured ones, and within 25% four times in five, though small ones can be far off."}, "notes": ["The gradients are for atoms at rest. Vzz is the tensor's principal value of largest size. A coupling is the size of eQVzz/h, for the isotope's tabulated quadrupole moment Q (Stone, IAEA, INDC(NDS)-0833, 2021). A site's number counts its element's sites in the structure's order.", "The gradient at Pd is what is left of large parts that cancel. In our repeats of gradients over 0.3 × 10²¹ V/m² that passed our other checks, our DFT code's and VASP's sizes differed by over a quarter at 3 of 36 sites of Pd and 12 of 55 of Pt."], "caution": "Some of these results are doubtful; see the notes after them.", "values": {"sites": {"Mg": {"Vzz_1e21_V_per_m2": -0.64, "asymmetry": 0.0, "isotope": "25Mg", "quadrupole_coupling_size_MHz": 3.09, "highest_NQR_line_MHz": 0.927}, "Pd": {"Vzz_1e21_V_per_m2": 0.96, "asymmetry": 0.99, "isotope": "105Pd", "quadrupole_coupling_size_MHz": 15.3, "highest_NQR_line_MHz": 4.06}, "Al1": {"Vzz_1e21_V_per_m2": 0.41, "asymmetry": 0.0, "Vzz_axis": "along c", "isotope": "27Al", "quadrupole_coupling_size_MHz": 1.44, "highest_NQR_line_MHz": 0.432}, "Al2": {"Vzz_1e21_V_per_m2": -1.25, "asymmetry": 0.88, "Vzz_axis": "towards a neighbouring Al", "isotope": "27Al", "quadrupole_coupling_size_MHz": 4.42, "highest_NQR_line_MHz": 1.19}}}, "structure": {"origin_choice": 2, "cell": {"a": 10.973, "c": 6.687}, "sites": [["Mg", "4a", 0, 0.75, 0.125], ["Pd", "8d", 0, 0, 0.5], ["Al", "4b", 0, 0.25, 0.375], ["Al", "32i", 0.1211, 0.0568, 0.1751]], "relaxed_in": "r²SCAN", "starting_structure": "a guess, made by putting other elements into a known structure and scaling its cell"}, "ground_state": {"method": "r²SCAN", "program": "our DFT code", "energy_above_hull_meV_per_atom": 85, "magnetic_order": "none"}, "notes_on_the_results": {"notes": ["By Löwdin's projections, Al1's p orbital along the axis of Vzz holds 0.80 electrons, and the two across it 0.71 each on average; Al2's p orbital along the axis of Vzz holds 0.78 electrons, and the two across it 0.74 each on average. These counts move charge from anions to cations, so they compare only between sites with like neighbours, and to about 0.03 electron. In our tests an imbalance of under 0.2 electron followed the gradient poorly.", "At Mg and Pd, a coarser mesh of k-points may change the gradient by up to a quarter, or by 0.04 × 10²¹ V/m² where it is small.", "Where the asymmetry is near 1, Vzz's sign and axis say little."]}, "run_times": {"this_property": ["Our DFT code, r²SCAN single point with electric field gradients, 2 runs (24 atoms): 8 s (256 k-points) and 12 s (500 k-points) on 16 vCPUs (AMD EPYC).", "Our DFT code, r²SCAN single point (24 atoms, 256 k-points): 15 s on 16 vCPUs (AMD EPYC).", "Together these used 9.3 vCPU-minutes."]}}